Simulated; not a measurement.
{"formula": "TeS", "space_group": "P2_12_12_1", "property": "relaxed structure and formation energy", "method": {"name": "r²SCAN+rVV10", "program": "dft", "known_error": "On crystals of molecules or chains in our tests, it missed measured formation enthalpies by 0.07 eV per atom and volumes by 3% on average. Its competing phases and elements may have used one too. Put on one zero, their energies agreed within 0.13 meV per atom in nine of ten, but about one magnetic run in fifty ended in another state."}, "notes": ["The values with spin–orbit coupling rest on a further run, with no atom moved. All the others leave it out.", "The hull is built from a list of measured and predicted phases of these elements, in the same method. Most of those were relaxed by a learned potential and then loosely by DFT, which in a few left the potential's cell as it was.", "A label such as Te1 counts that element's sites, in the structure's order.", "The formation energy is relative to trigonal Te and orthorhombic S₈.", "Without spin–orbit coupling, a narrow gap in r²SCAN+rVV10 of a compound of Sb, Te, Hg or Tl can be too wide as well as too narrow."], "values": {"formation_energy_eV_per_atom": 0.095, "energy_above_hull_meV_per_atom": 95, "cohesive_energy_eV_per_atom": 2.7, "band_gap_eV": 1.04, "gap_is_direct": false, "least_direct_gap_eV": 1.23, "density_g_per_cm3": 4.11, "volume_Å3_per_atom": 32.28, "magnetic_order": "none", "formation_energy_with_spin_orbit_eV_per_atom": 0.097, "band_gap_with_spin_orbit_eV": 0.97, "least_direct_gap_with_spin_orbit_eV": 1.12, "dimensions_of_bonding": 1, "is_polar": false, "nearest_neighbours_Å": {"Te–S": 2.38}, "neighbours": {"Te1": "2 S at 2.41 and 2.53 Å (93° apart)", "Te2": "2 S at 2.38 and 2.43 Å (99° apart)", "S1": "2 Te at 2.38 and 2.53 Å (99° apart)", "S2": "2 Te at 2.41 and 2.43 Å (111° apart)"}, "lowest_mixture_of_other_formulas": [{"formula": "S", "share_of_atoms": 0.5}, {"formula": "Te", "share_of_atoms": 0.5}], "energy_above_that_mixture_meV_per_atom": 95}, "structure": {"cell": {"a": 6.625, "b": 7.472, "c": 10.434}, "sites": [["Te", "4a", 0.2208, 0.0375, 0.3925], ["Te", "4a", 0.2554, 0.3637, 0.6928], ["S", "4a", 0.0764, 0.5583, 0.552], ["S", "4a", 0.1279, 0.0796, 0.6133]], "relaxed_in": "r²SCAN+rVV10", "before_relaxation": {"source": "a calculated one from the Alexandria database", "space_group": "P2_12_12_1", "cell": {"a": 6.877, "b": 8.732, "c": 10.143}, "sites": [["Te", "4a", 0.2172, 0.0371, 0.3956], ["Te", "4a", 0.2431, 0.3605, 0.6902], ["S", "4a", 0.06, 0.5283, 0.5495], ["S", "4a", 0.1271, 0.1102, 0.6198]]}}, "notes_on_the_results": {"notes": ["DFT reaches this structure both by itself and after a learned potential has taken the relaxation's first steps. No distortion of lower symmetry was looked for, except any that an order of spins or orbitals brings, so the crystal may be unstable against one.", "The strongest bonds, judged by their lengths, form chains, and the shortest contact between those is Te–S at 3.20 Å.", "Another structure of this formula, one built by analogy with a form of TeSe, in space group P1, lies 56 meV per atom below the crystal. That structure has a formation energy of 0.038 eV per atom and 28.6 Å³ per atom, and is listed with 6 atoms in its primitive cell. On its own mesh of k-points, that structure's gap is 1.1 eV in r²SCAN+rVV10.", "No moments survive from a start with parallel spins.", "The band gap is indirect, from the zone-boundary point k = (0, 0.5, 0) to a point near k = (0.42, 0.22, 0). The least direct gap lies at a point near k = (0, 0.41, 0). Here k is in the reciprocal axes of the conventional cell."]}, "run_times": {"relaxation_and_ground_state": ["The learned potential PET-MAD, first guess at the structure, which DFT may not use (16 atoms): 16 s on 4 vCPUs (AMD EPYC).", "r²SCAN+rVV10 single point, 3 runs (16 atoms): from 20 s (18 k-points) to 41 s (24 k-points, spin-polarised) on 4 vCPUs (AMD EPYC), summing to 92 s.", "r²SCAN+rVV10 relaxation, 5 runs (16 atoms): from 8 s (18 k-points, 2 steps) to 35 s (24 k-points, 14 steps) on 16 vCPUs (AMD EPYC), summing to 1.9 min.", "r²SCAN+rVV10 single point with band energies, 2 runs (16 atoms, 24 k-points): 11 s (bands at 30 k-points) and 19 s (bands at 46 k-points) on 16 vCPUs (AMD EPYC).", "r²SCAN+rVV10+SOC single point with band energies (16 atoms, 18 k-points, bands at 12 k-points): 35 s on 16 vCPUs (AMD EPYC).", "Together these used 54 vCPU-minutes."]}}